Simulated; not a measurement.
{"formula": "Ba7In2Se6F8", "space_group": "C2/m", "property": "Seebeck coefficient against doping and temperature", "of": {"carriers": "electrons"}, "method": {"name": "Boltzmann equation at a constant relaxation time, on r²SCAN's bands with spin–orbit coupling", "program": "The DFT code and BoltzTraP2 26.3.1", "known_error": "In our only tests with gaps over 1 eV in r²SCAN, on three oxides and TiCoSb, whose gaps reach 2.2 eV, it fell short of all 14 measured coefficients, typically by a third. Our checks add no k-points between the lines that a note describes, so a value can occasionally be off by several times what they show, above all where many bands cross near an edge, as in a supercell."}, "notes": ["Each mass is that of one parabolic band with as many electrons and the same conductivity or Seebeck coefficient.", "While one sign of carrier conducts, the coefficient depends on how the relaxation time changes with energy, and not on its length. The second set of values has scattering in proportion to the density of states, which in doped crystals missed measurements by more, nearly always falling short, and sometimes had the wrong sign.", "The highest power factor is sought among the dopings of 10¹⁷ to 10²¹ per cm³ that give the coefficient the carriers' own sign, and leave the Fermi level within 0.5 eV of the gap.", "Doping only moves the Fermi level in the static crystal's bands, which is crude at 10²¹ per cm³. Phonon drag and polarons are left out, and whether the crystal can be so doped or so heated isn't calculated.", "The remaining notes are on the crystal's structure and ground state.", "The gap in r²SCAN is typically 20 to 30% too narrow, by our tests."], "caution": "Some of these results are doubtful; see the notes after them.", "values": {"net_doping_per_cm3": [1e+18, 1e+19, 1e+20, 1e+21], "seebeck_coefficient_microvolt_per_K": {"300 K": [-433, -243, -85, null], "600 K": [-522, -325, -140, null], "900 K": [-565, -367, -175, null]}, "seebeck_coefficient_with_scattering_by_density_of_states_microvolt_per_K": {"300 K": [-371, -185, -65, null], "600 K": [-476, -282, -116, null], "900 K": [-532, -336, -154, null]}, "seebeck_coefficient_by_axis_microvolt_per_K": {"best conducting": {"300 K": [-440, -249, -89, null], "600 K": [-530, -333, -147, null], "900 K": [-574, -376, -184, null]}, "second": {"300 K": [-426, -235, -74, null], "600 K": [-501, -304, -110, null], "900 K": [-531, -333, -133, null]}, "third": {"300 K": [-374, -179, -7, null], "600 K": [-438, -240, -48, null], "900 K": [-476, -277, -81, null]}}, "conductivity_over_relaxation_time_1e18_per_ohm_m_s": {"300 K": [0.068, 0.67, 6.1, null], "600 K": [0.062, 0.61, 5.7, null], "900 K": [0.057, 0.57, 5.4, null]}, "conductivity_over_relaxation_time_by_axis_1e18_per_ohm_m_s": {"best conducting": {"300 K": [0.15, 1.5, 14, null], "600 K": [0.15, 1.4, 14, null], "900 K": [0.14, 1.4, 14, null]}, "second": {"300 K": [0.042, 0.41, 3.4, null], "600 K": [0.034, 0.34, 2.8, null], "900 K": [0.028, 0.27, 2.3, null]}, "third": {"300 K": [0.011, 0.095, 0.33, null], "600 K": [0.0054, 0.051, 0.26, null], "900 K": [0.0033, 0.032, 0.2, null]}}, "undoped_seebeck_coefficient_microvolt_per_K": {"900 K": -770}, "undoped_seebeck_coefficient_with_scattering_by_density_of_states_microvolt_per_K": {"900 K": -946}, "undoped_seebeck_coefficient_by_axis_microvolt_per_K": {"best conducting": {"900 K": -788}, "second": {"900 K": -784}, "third": {"900 K": -154}}, "undoped_conductivity_over_relaxation_time_1e18_per_ohm_m_s": {"900 K": 0.00028}, "undoped_conductivity_over_relaxation_time_by_axis_1e18_per_ohm_m_s": {"best conducting": {"900 K": 0.00068}, "second": {"900 K": 0.00013}, "third": {"900 K": 2.3e-05}}, "undoped_carriers_of_each_sign_per_cm3": {"900 K": 4300000000000000.0}, "fermi_level_above_the_conduction_band_bottom_eV": {"300 K": [-0.06, 0.0, 0.11, null], "600 K": [-0.19, -0.06, 0.09, null], "900 K": [-0.33, -0.15, 0.06, null]}, "conductivity_mass_in_electron_masses": {"300 K": [0.41, 0.42, 0.46, null], "600 K": [0.46, 0.46, 0.49, null], "900 K": [0.5, 0.5, 0.53, null]}, "seebeck_mass_in_electron_masses": {"300 K": [0.63, 0.64, 0.64, null], "600 K": [0.62, 0.62, 0.59, null], "900 K": [0.58, 0.58, 0.55, null]}, "highest_power_factor_over_relaxation_time_1e10_W_per_m_K2_s": {"300 K": 5.2, "600 K": 11, "900 K": 16}, "doping_at_that_power_factor_per_cm3": {"300 K": 4e+19, "600 K": 7e+19, "900 K": 1e+20}, "seebeck_coefficient_at_that_power_factor_microvolt_per_K": {"300 K": -140, "600 K": -163, "900 K": -169}, "gap_of_these_bands_eV": 1.66}, "structure": {"cell": {"a": 24.162, "b": 4.412, "c": 10.941, "beta": 106.85}, "sites": [["Ba", "2a", 0, 0, 0], ["Ba", "4i", 0.1721, 0, 0.24], ["Ba", "4i", 0.3654, 0, 0.0988], ["Ba", "4i", 0.4578, 0, 0.6457], ["In", "4i", 0.1716, 0, 0.624], ["Se", "4i", 0.0674, 0, 0.6336], ["Se", "4i", 0.2383, 0, 0.8496], ["Se", "4i", 0.3113, 0, 0.4994], ["F", "4i", 0.064, 0, 0.2604], ["F", "4i", 0.113, 0, 0.9968], ["F", "4i", 0.3835, 0, 0.836], ["F", "4i", 0.4766, 0, 0.1203]], "relaxed_in": "r²SCAN", "starting_structure": "a measured one from the Crystallography Open Database"}, "ground_state": {"method": "r²SCAN", "program": "dft", "energy_above_hull_meV_per_atom": 0, "magnetic_order": "none"}, "notes_on_the_results": {"notes": ["The bands have a gap of 1.66 eV, against a gap of 1.70 eV without spin–orbit coupling.", "Within 0.3 eV of their bottom, the conduction bands have minima at Γ (one valley).", "The sums count the calculated bands' states within 1.2 eV of the band edges, with BoltzTraP2's limit on the Fermi function's argument (fd._FD_XMAX) set to 60. For the second set, our script finds the mean squared velocity at each energy in bins of 0.005 meV, on up to eight randomly shifted k-meshes.", "BoltzTraP2 interpolated the bands from 464 k-points that symmetry leaves distinct, and misses further points near the edges by about 1 meV. The crystal's lattice planes lie up to 11.6 Å apart, so each k-point near a band edge was put on a line of 16 across the zone, at right angles to those planes. As a check, the sums were repeated with lines of half as many, and with a Fourier series that is smoother from one line to the next, each time with other random shifts. That changes the given tables of Seebeck coefficients and conductivities by 5% or less, with a coefficient's size taken as at least 86 μV/K and at most 500.", "The undoped values hang on the gap, and the coefficient above all on the assumption that electrons and holes have the same relaxation time. At 900 K they hold only for a perfect crystal, since a real one's defects can outnumber so few carriers. At 300 and 600 K so few carriers cross the gap that they aren't given.", "A null Seebeck coefficient at one doping is where the Fermi level would lie over 0.5 eV beyond the gap, which wasn't calculated.", "The values without an axis are for grains of all orientations side by side. In so low a symmetry the axes are the conductivity's principal ones, which are found anew at each doping and temperature. It can conduct under 5% as well along the third as it does at best, so the coefficient there is of little use."]}, "run_times": {"this_property": ["r²SCAN+SOC single point with band energies, 3 runs (23 atoms, 25 k-points): from 52 s (bands at 28 k-points) to 87 s (bands at 71 k-points) on 16 vCPUs (AMD EPYC), summing to 3.3 min.", "r²SCAN+SOC single point with band energies, 3 runs (23 atoms, 25 k-points, bands at 114 k-points): 4.3 to 4.5 min each on 16 vCPUs (Intel Xeon), summing to 13 min.", "BoltzTraP2, band interpolation and Boltzmann transport, 3 runs (23 atoms, 12 bands): from 10 s (238 irreducible k-points) to 17 s (464 irreducible k-points) on 4 vCPUs (AMD EPYC), summing to 44 s.", "BoltzTraP2, band interpolation and search for valleys (23 atoms, 12 bands, 128 irreducible k-points): 2 s on 4 vCPUs (Intel Xeon).", "Together these used 4.4 vCPU-hours."]}}